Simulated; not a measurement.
{"step": "SiCl2F2* → SiClF2* + Cl*", "face": "TaSi₂(10-12)", "about": "Part of a network of reactions for the thermal atomic layer deposition of TaSi2 on itself. The slab was cut from the crystal at rev-vdW-DF2's lattice (a = 4.800, c = 6.586 Å), and is 7.6 Å thick, with its lowest 52% of atoms held and Si outermost. In rev-vdW-DF2 it had the lowest surface energy of 24 endings of 6 low-index faces that aren't polar, each in its smallest cell, at chemical potentials midway between those of the film's equilibria with its two neighbouring solids. In rev-vdW-DF2's tests of this slab with Cl, CO and an adatom, a finer k-mesh than the energies' moved an energy of adsorption by up to 0.009 eV (0.6%), a wider cell (where the site was the same) by 0.01 eV (0.7%), and more held layers by 0.06 eV (3.8%), where the percentages are of those energies' mean size.", "method": "Plane-wave PAW DFT in our DFT code. rev-vdW-DF2 made the structures and vibrations, from starts that learned potentials proposed, and r²SCAN+rVV10, optB88-vdW and RPBE are single points on those structures. optB88-vdW is close kin to rev-vdW-DF2, so their agreement shows little, and RPBE has no dispersion, so it binds large fragments too weakly. A star marks what is adsorbed. Each fragment is alone in its cell on a clean face, where a film that grows is crowded and rough. Energies are electronic, with no zero-point energy unless they say so. The slab is Ta27Si60, with its lowest 45 atoms held, in a cell of 1.53 nm² by 25 Å, with a dipole correction. Its k-mesh is 2×2 shifted for structures and 3×3 shifted for energies, which are extrapolated from a Gaussian smearing of 0.2 eV. Each energy had a search for lower electronic states. rev-vdW-DF2's also tested for a magnet, and the other methods have spin only where it found one. Wavenumbers are with the slab held still, so by the reduced mass the stretch of a bond to one of its atoms is too low, by up to about half where that atom is much the lighter. Reactants and products are each at their lowest found, and apart, from runs that aren't among those timed here. For a metal complex that any cycle doses, a whole silane, H2, O2, O3 and N2O, that is only among the forms in which it lands from the gas. Free molecules and solids were relaxed in rev-vdW-DF2 too, in cells and meshes of their own, and each method has one cutoff for them and the slab. Atoms count as bonded within 1.22 times the sum of their covalent radii plus 0.1 Å, and hollows of different stacking aren't told apart.", "search": "The learned potential PET-MAD began 18 scans and 40 guesses with the bonds half made, and refined the lowest, which it also tried at 24 other places. Another learned potential climbed from 32 copies of the lowest tops. DFT tried 2 of the lowest paths, and a lower one may exist. Moves between sites and conformers are taken to be faster than the step. One calculator jumped between all these structures, which is the likely cause of any warning on its trajectory's energy.", "known_errors": ["Against 15 barriers of small molecules on Ru, Rh, Ir and NiAl, derived from measurements (three are those of functionals that match molecular beams, one of them RPBE), the mean absolute error was 0.41 eV (46% of the mean size) in rev-vdW-DF2, 0.50 (55%) in r²SCAN+rVV10, 0.35 (39%) in optB88-vdW and 0.16 (18%) in RPBE. On average rev-vdW-DF2 put the 7 from the gas 0.56 eV (77%) too low, the 5 splittings on the surface 0.29 eV (31%) too low and the 3 recombinations 0.28 eV (22%) too high. In rev-vdW-DF2, 29 differences between them of over 0.2 eV (0.87 on average) were 58% off, and 86% had the right sign. So rev-vdW-DF2 missed our pass mark (0.2 eV and 25%, with differences under 50% off and 85% right in sign). RPBE met it. Trends between faces are barely tested. No measured case had a halogen, a precursor or a large ligand, or was on Mo or a silicide.", "A random 162 steps were searched again on PET-MAD alone, about three times as hard and from another seed. In rev-vdW-DF2 its top was over 0.1 eV lower (about 14% of a typical barrier) in 24, and that much higher in 11. Only 10 of the lower ones were converged saddles that lead to the products, and those were at most 0.5 eV lower.", "As a test of the program alone, VASP made r²SCAN+rVV10 single points on the same structures for 1099 steps of smaller fragments without spin. Its barriers differed from our DFT code's by a mean 0.004 eV (0.6% of their mean size), and by at most 0.03."], "outcome": "The top is a saddle that was converged on DFT's forces, with a negative curvature along its mode. DFT relaxations from its two sides gave the structures before and after it. Those could stop at 0.05 eV/Å, so either may be a shelf and no true minimum.", "top_above_the_reactants_eV": {"rev-vdW-DF2": 0.65, "r²SCAN+rVV10": 0.71, "optB88-vdW": 0.69, "RPBE": 0.93, "range": "0.28 eV, 38% of their mean size (0.06 eV without RPBE)"}, "top_above_the_free_molecule_eV": {"rev-vdW-DF2": 0.32, "r²SCAN+rVV10": 0.36, "optB88-vdW": 0.27, "RPBE": 1.11, "range": "0.84 eV, 163% of their mean size (0.09 eV without RPBE)", "signs": "agree"}, "reaction_energy_eV": {"rev-vdW-DF2": -0.93, "r²SCAN+rVV10": -0.95, "optB88-vdW": -0.84, "RPBE": -0.51, "range": "0.44 eV, 54% of their mean size (0.11 eV without RPBE)", "signs": "agree"}, "rates": {"about": "By transition-state theory, at kT/h over the highest in free energy of the top and the two sides, with no tunnelling, diffusion or count of equivalent paths. Where two fragments meet, a constant is per site, and is to be multiplied by both coverages. The adsorbate's atoms vibrate harmonically on a rigid slab, with imaginary modes and those under 50 cm⁻¹ raised to that, which understates the entropy of what is loosely bound.", "°C": [200, 300, 400], "forward": {"rev-vdW-DF2_zero_point_change_to_the_top_eV": -0.03, "rev-vdW-DF2_prefactor_over_the_top_at_300_°C_per_s": "9.4e+11", "log10_rate_constant_per_s": {"rev-vdW-DF2": [5.4, 6.5, 7.4], "r²SCAN+rVV10": [4.7, 6.0, 6.9], "optB88-vdW": [4.9, 6.1, 7.0], "RPBE": [2.3, 4.0, 5.2], "range": [3.1, 2.5, 2.2], "range_without_RPBE": [0.7, 0.5, 0.5]}}, "backward": {"rev-vdW-DF2_zero_point_change_to_the_top_eV": 0.0, "rev-vdW-DF2_prefactor_over_the_top_at_300_°C_per_s": "4.0e+12", "log10_rate_constant_per_s": {"rev-vdW-DF2": [-4.2, -1.3, 0.8], "r²SCAN+rVV10": [-5.0, -1.9, 0.2], "optB88-vdW": [-3.7, -0.9, 1.1], "RPBE": [-2.8, -0.1, 1.8], "range": [2.2, 1.8, 1.6], "range_without_RPBE": [1.3, 1.0, 0.9]}}, "from_the_gas": {"about": "Of an ideal gas that is trapped at every collision, and then either leaves or takes this step, on 15 sites a nm².", "collisions_per_site_and_s_at_10_Pa": [6900.0, 6300.0, 5800.0], "log10_chance_per_collision": {"rev-vdW-DF2": [-7.8, -7.0, -6.4], "r²SCAN+rVV10": [-8.2, -7.4, -6.8], "optB88-vdW": [-7.2, -6.6, -6.1], "RPBE": [-16.2, -14.0, -12.4], "range": [9.0, 7.4, 6.3], "range_without_RPBE": [1.0, 0.8, 0.7]}}}, "in_rev-vdW-DF2": {"apart": {"SiCl2F2*": "no bond to the slab", "Cl*": "Cl to 1 Si and 1 Ta", "SiClF2*": "Si to 1 Ta"}, "along_the_path": {"before": {"eV_against_the_top_on_the_structures_mesh": -0.57, "parting_Si2–Cl4_Å": 2.02, "bonded": "no bond to the slab"}, "top": {"eV_against_the_top_on_the_structures_mesh": 0.0, "parting_Si2–Cl4_Å": 2.2, "bonded": "Si to 1 Si; Cl to 1 Ta"}, "after": {"eV_against_the_top_on_the_structures_mesh": -1.45, "parting_Si2–Cl4_Å": 4.07, "bonded": "Si to 1 Si; Cl to 1 Si and 1 Ta"}}, "at_the_top": {"bonds_to_the_slab_Å": {"Si2–Si(s)": [2.83], "Cl4–Ta(s)": [2.74]}, "own_bonds_Å": {"F1–Si2": 1.6, "Si2–F3": 1.6, "Si2–Cl4": 2.2, "Si2–Cl5": 2.06}, "bader_charge_e": -0.31, "bader_charges_e": {"F1": -0.86, "Si2": 2.86, "F3": -0.87, "Cl4": -0.72, "Cl5": -0.72}, "work_function_eV": {"clean": 4.94, "with_it": 5.23}, "d_band_centre_of_the_bonded_atoms_when_clean_eV": 0.61, "largest_move_of_a_slab_atom_Å": 0.13, "wavenumbers_cm-1": "93i 25 35 44 72 104 166 201 220 246 265 375 487 784 904", "structure_Å": "F1 0.00 0.00 2.56; Si2 -0.14 1.58 2.41; F3 -1.65 2.10 2.25; Cl4 1.57 2.64 1.52; Cl5 0.27 2.23 4.32; Si(s) -0.38 1.11 -0.37; Ta(s) 2.10 2.23 -1.14"}}, "notes": ["SiCl2F2* is taken as it lands from the gas, with no full bond from its Si to the slab. A form with one may be much lower, and may be the one in which it lands on another face.", "In RPBE the reactant lies above the free molecule at this structure, so that method's rates here mean little."], "run_times": ["a search for a fragment's poses with the learned potential PET-MAD (92 atoms): 494 s on 16 vCPUs (AMD EPYC).", "a search for a step's saddles with the learned potential PET-MAD (92 atoms): 2,304 s on 16 vCPUs (AMD EPYC).", "rev-vdW-DF2 search for a saddle and its ends in our DFT code, with the learned potential PET-MAD choosing the steps (92 atoms): 1,272 s on 16 vCPUs (AMD EPYC).", "rev-vdW-DF2 relaxation of a slab in our DFT code (87 atoms): 36 s on 16 vCPUs (AMD EPYC).", "rev-vdW-DF2 single point on a slab in our DFT code, with a search for lower electronic states, 3 runs (87 to 92 atoms): 24 to 457 s each on 16 vCPUs (AMD EPYC).", "r²SCAN+rVV10 single point on a slab in our DFT code, with a search for lower electronic states, 2 runs (87 to 92 atoms): 135 to 255 s each on 16 vCPUs (AMD EPYC).", "optB88-vdW single point on a slab in our DFT code, with a search for lower electronic states, 2 runs (87 to 92 atoms): 43 to 91 s each on 16 vCPUs (AMD EPYC).", "RPBE single point on a slab in our DFT code, with a search for lower electronic states, 2 runs (87 to 92 atoms): 48 to 78 s each on 16 vCPUs (AMD EPYC).", "searches for saddles and their ends with a learned potential, and not DFT (92 atoms): 22 s on one shared H100.", "rev-vdW-DF2 force constants of an adsorbate by finite differences in our DFT code (92 atoms): 864 s on 16 vCPUs (AMD EPYC)."]}